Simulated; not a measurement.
{"property": "core-level binding energies and their shifts (XPS)", "surface": "hydroxylated monoclinic HfO₂(-111), with 2.3 terminal OH and 2.3 bridging OH per nm²", "species": "What this step leaves on the surface.", "step": "First ligand exchange, on hydroxylated monoclinic HfO₂(-111), with 2.3 terminal OH and 2.3 bridging OH per nm²: TiCl₄ binds at O–H and loses Cl as HCl", "equation": "O–H* + TiCl₄ → O–TiCl₃* + HCl", "notation": "A star marks what is bound to the surface.", "molecules": ["TiCl₄, titanium tetrachloride", "HCl, hydrogen chloride"], "structure_from": "r²SCAN+rVV10 in our DFT code relaxed it, after a search with a learned potential. In that functional the step's energy is -1.79 eV, where a negative one is downhill. That doesn't show that the step occurs, and the product may have lower forms.", "series": ["Core levels after a step on several surfaces: TiCl₄ binds at X–H and loses Cl as HCl, changing the surface", "Core levels after a step on hydroxylated monoclinic HfO₂(-111), with 2.3 terminal OH and 2.3 bridging OH per nm²: MCl₄ binds at O–H and loses Cl as HCl, changing the central atom M", "Core levels after a step on hydroxylated monoclinic HfO₂(-111), with 2.3 terminal OH and 2.3 bridging OH per nm²: TiL₄ binds at O–H and loses L as HL, changing the ligand L", "Core levels after a step on hydroxylated monoclinic HfO₂(-111), with 2.3 terminal OH and 2.3 bridging OH per nm²: TiCl₄ loses one Cl after another, the first as it arrives from the gas, changing the number of ligands already lost"], "slab": "The slab was cut from the bulk crystal, with 3 trilayers, of which the lowest is held. Water was split on it, at places that were sought with the learned potential PET-MAD and ranked in r²SCAN+rVV10. Its back has the same ending, which is held too. Here its cell has 78 O, 36 Hf, 11 H, Ti and 3 Cl in all, on 1.31 nm², which makes 0.76 of the added species per nm². A terminal OH can lean over to bridge two Hf at almost no change of energy, so an adsorbate can move it. On the like face of ZrO₂ every OH is bridging.", "definition": "A binding energy is the energy that takes one electron out of that atom's core shell, with the other electrons relaxed and the nuclei held, as in the main line of an X-ray photoelectron spectrum (XPS). It counts from the clean face's vacuum level, with the substrate's own lines held where they are on the clean face, as spectra are aligned in practice. A measured spectrum counts from the sample's Fermi level, and so lies several eV lower, so it's the distances between the lines here, the substrate's included, that compare with one. A shift is this line less the other, so that a positive one is a higher binding energy. Its initial-state part is the change in the depth of the shell's Kohn–Sham level without a hole, and its final-state part is the rest, which is negative where the hole is better screened. Satellites, multiplets and vibrations are left out.", "method": "Plane-wave PAW DFT in VASP 6.6.1, in r²SCAN, HSE06 and PBEsol, all on that one structure, with a cutoff of 450 eV, real-space projectors, Gaussian smearing of 0.05 eV, the Γ point, and the Coulomb kernel cut off across the vacuum. The PAW files are O, Hf_sv_GW, H, Ti_sv and Cl_GW. Each energy is the difference of two self-consistent total energies, with and without the hole (ΔSCF). The hole is spherical and has no spin, and the rest of the core is frozen. The runs have no spin. The electron leaves the slab. Our own classical correction turns the thin slab, with a hole in every cell, into a thick solid with one hole. It treats the hole as a charge in a layered dielectric (after Komsa and Pasquarello, Phys. Rev. Lett. 110, 095505, 2013), whose permittivity is the slab's own answer to a field in r²SCAN. With a hole the bands' fillings are held, with few or no empty bands, so VASP's warnings of too few bands and of their order are expected. The energy is minimised until a step gains under 3 meV, or for at most 16 steps (twice, if those still gain over 30), in PBEsol from the ground state's orbitals, and then in each other functional from the last one's. That aims at the state which grows out of the ground state, though where the hole pulls an empty level down, electrons can drift into it. Charges are Bader's, from critic2, and count the hole's own. They're only a rough guide to a shift, since a hole makes its atom's basin swell, and the border between two atoms of one element moves easily. So a species' gain of Bader electrons overstates what the hole draws from the slab, most of all where its atom is bonded to the surface. A bond here is a distance within about 0.4 Å of the sum of two covalent radii.", "scale": "The calculation gives only differences, so each functional is made to match one measured line of each element, which no shift depends on: Ti 2p3/2 at 453.8 eV from the Fermi level in titanium (as given by the X-Ray Data Booklet), with HSE06 made to match r²SCAN on TiCl4 gas instead; Cl 2p3/2 at 207.39 eV in HCl gas (as given by Beach, 1985); Hf 4f7/2 at 14.2 eV from the Fermi level in hafnium (as given by the X-Ray Data Booklet), with HSE06 made to match r²SCAN on HfCl4 gas instead; O 1s at 539.9 eV in H2O gas (as given by Ozaki et al., 2016). ", "known_errors": "Our lab check was on OH, water and small molecules on oxides, half of them on TiO₂. r²SCAN missed 14 measured shifts between two lines of one element in one sample by 0.30 eV on average, or 11% of their mean size (HSE06 by 0.31 eV and PBEsol by 0.29 eV), and by 1.1 at most, and had the right sign in 14 of the 14 of 0.2 eV or more. It missed 4 distances between lines of unlike elements by 0.34 eV on average, or 0.16% (HSE06 by 0.26 eV and PBEsol by 0.53 eV), and by 0.5 at most. That met our own marks. It had no case like this one, with such a species on this sort of substrate, so these values' errors may be larger. A transition metal's own line in a compound is less sure: r²SCAN missed 6 measured shifts of Ti, Cr, Fe and Co between gases by 0.45 eV on average, or 18% (HSE06 by 0.30 eV). The scale of Ti and Hf is set in a metallic crystal, and carries over to other materials less well. On such scales r²SCAN's binding energies of gases were off from measurements by -0.1 to +0.1 eV for Sn, -1.2 to -0.3 eV for Ti, -1.1 to -0.3 eV for Cr, +0.3 to +0.4 eV for Fe and +0.2 to +0.9 eV for Co (at most 0.3%), and no other element was tested. A distance between such a line and another element's has that error too, and shifts between like compounds should be surer. On the molecules by which we chose the PAW files, r²SCAN's shifts differed on average from those of all-electron PySCF, whose whole core relaxes, by 0.09 eV for Ti (3%; 3 molecules; 0.10 eV in the final-state part alone), 0.09 eV for Cl (3%; 7 molecules; 0.03 eV in the final-state part alone), 0.04 eV for Hf (2%; 3 molecules; 0.25 eV in the final-state part alone) and 0.03 eV for O (2%; 8 molecules; 0.05 eV in the final-state part alone). In tests on a few insulators and semiconductors, a line moved by 0.03 eV on average and 0.16 at most with the holes twice as far apart, at the same coverage (21 holes, in PBEsol); by 0.03 eV on average and 0.10 at most with a thicker slab (9 holes, in PBEsol); by 0.01 eV on average and 0.08 at most with a finer k-mesh (15 holes, in PBEsol); by 0.03 eV on average and 0.13 at most with a cutoff of 600 eV and exact projectors (9 holes, in r²SCAN). Between our thin slabs of one compound, the distance of the substrate's own lines from each other varies by up to about 0.4 eV (0.7 in SrTiO₃). No shift of a surface species from a free molecule was checked against measurements, and such a one also has the error of the face's vacuum level. The lines are for this coverage, and include the field of the species in the other cells. In three PBEsol tests outside metals, a quarter of the coverage moved a line by 0.14 to 0.37 eV, or 14 to 27% of the species' change to the vacuum level. A line also depends on its structure: bonds 0.02 Å shorter moved one molecule's Hf 4f by 0.22 eV.", "substrate": {"about": "Its own lines are of a hole on one atom near the clean slab's middle, which is only 5 Å under its outermost atoms, moved by their initial-state shifts to the mean of that element's atoms there.", "binding_energy_eV": {"Hf 4f7/2": {"r²SCAN": 21.33, "HSE06": 21.31, "PBEsol": 20.97}, "O 1s": {"r²SCAN": 535.2, "HSE06": 535.2, "PBEsol": 535.35}}, "standard_deviation_of_those_atoms'_levels_in_r²SCAN_eV": {"Hf": 0.05, "O": 0.21}, "electronic_permittivity_in_the_slab's_middle_in_r²SCAN": 4.5, "change_of_the_vacuum_level_from_the_clean_face's_in_r²SCAN_eV": 0.77}, "lines": [{"line": "Ti 2p3/2", "atom": "Ti1", "which_is": "Ti in Cl3Ti, bonded to 3 Cl, and to 2 O of the surface", "atoms_like_it_with_itself": 1, "bond_lengths_ang": {"Cl": [2.24, 2.33, 2.33], "surface O": [1.73, 2.03]}, "height_over_the_clean_face's_outermost_heavy_atom_ang": 0.8, "doubt": "Its energy was slow to settle, probably as electrons drifted into a level that the hole pulls down. So every functional's value may include some or all of that transfer, and a measured line may be split, or lie higher. ", "binding_energy_eV": {"r²SCAN": 462.65, "HSE06": 462.76, "PBEsol": 462.26}, "shifts": [{"from": "free TiCl4's Ti bonded to 4 Cl", "eV": {"r²SCAN": -2.3, "HSE06": -2.19, "PBEsol": -2.29}, "initial-state_part_in_r²SCAN_eV": -1.11, "final-state_part_in_r²SCAN_eV": -1.19}], "in_r²SCAN": {"bader_charge_without_and_with_the_hole_e": [2.11, 1.87], "species'_gain_of_bader_electrons_with_the_hole": 0.61, "correction_for_the_hole's_images_already_included_eV": 2.64}}, {"line": "Cl 2p3/2", "atom": "Cl2", "which_is": "Cl in Cl3Ti, bonded to Ti, and to Hf of the surface", "atoms_like_it_with_itself": 2, "bond_lengths_ang": {"Ti": [2.33], "surface Hf": [2.68]}, "height_over_the_clean_face's_outermost_heavy_atom_ang": 0.8, "binding_energy_eV": {"r²SCAN": 203.93, "HSE06": 203.98, "PBEsol": 203.93}, "shifts": [{"from": "free TiCl4's Cl bonded to Ti", "eV": {"r²SCAN": -2.1, "HSE06": -2.08, "PBEsol": -2.1}, "initial-state_part_in_r²SCAN_eV": -1.0, "final-state_part_in_r²SCAN_eV": -1.1}], "in_r²SCAN": {"bader_charge_without_and_with_the_hole_e": [-0.62, 0.05], "species'_gain_of_bader_electrons_with_the_hole": 0.24, "range_of_the_like_atoms'_initial-state_shifts_from_this_one_eV": [0.0, 0.25], "correction_for_the_hole's_images_already_included_eV": 2.63}}, {"line": "Cl 2p3/2", "atom": "Cl3", "which_is": "Cl in Cl3Ti, bonded to Ti", "atoms_like_it_with_itself": 1, "bond_lengths_ang": {"Ti": [2.24]}, "height_over_the_clean_face's_outermost_heavy_atom_ang": 3.0, "binding_energy_eV": {"r²SCAN": 203.2, "HSE06": 203.25, "PBEsol": 203.25}, "shifts": [{"from": "free TiCl4's Cl bonded to Ti", "eV": {"r²SCAN": -2.82, "HSE06": -2.81, "PBEsol": -2.78}, "initial-state_part_in_r²SCAN_eV": -1.76, "final-state_part_in_r²SCAN_eV": -1.06}], "in_r²SCAN": {"bader_charge_without_and_with_the_hole_e": [-0.57, 0.1], "species'_gain_of_bader_electrons_with_the_hole": 0.29, "correction_for_the_hole's_images_already_included_eV": 2.87}}, {"line": "Hf 4f7/2", "atom": "Hf4", "which_is": "surface Hf bonded to 6 O, and to Cl of the species", "atoms_like_it_with_itself": 2, "bond_lengths_ang": {"O": [2.0, 2.06, 2.14, 2.15, 2.2, 2.26], "species Cl": [2.66]}, "height_over_the_clean_face's_outermost_heavy_atom_ang": -1.6, "binding_energy_eV": {"r²SCAN": 21.56, "HSE06": 21.56, "PBEsol": 21.18}, "shifts": [{"from": "the substrate's own line", "eV": {"r²SCAN": 0.23, "HSE06": 0.25, "PBEsol": 0.21}, "initial-state_part_in_r²SCAN_eV": 0.16, "final-state_part_in_r²SCAN_eV": 0.07}], "in_r²SCAN": {"bader_charge_without_and_with_the_hole_e": [2.64, 2.78], "correction_for_the_hole's_images_already_included_eV": 2.39}}, {"line": "O 1s", "atom": "O5", "which_is": "surface O bonded to 3 Hf, and to Ti of the species", "atoms_like_it_with_itself": 1, "bond_lengths_ang": {"Hf": [2.26, 2.27, 2.28], "species Ti": [2.03]}, "height_over_the_clean_face's_outermost_heavy_atom_ang": -1.2, "binding_energy_eV": {"r²SCAN": 535.31, "HSE06": 535.36, "PBEsol": 535.42}, "shifts": [{"from": "the substrate's own line", "eV": {"r²SCAN": 0.11, "HSE06": 0.16, "PBEsol": 0.07}, "initial-state_part_in_r²SCAN_eV": 0.22, "final-state_part_in_r²SCAN_eV": -0.11}], "in_r²SCAN": {"bader_charge_without_and_with_the_hole_e": [-1.34, -0.84], "correction_for_the_hole's_images_already_included_eV": 2.48}}, {"line": "O 1s", "atom": "O6", "which_is": "surface O bonded to Hf, and to Ti of the species", "atoms_like_it_with_itself": 1, "bond_lengths_ang": {"Hf": [2.12], "species Ti": [1.73]}, "hydrogen_bonds": ["accepted from O, 2.00 Å from the H"], "height_over_the_clean_face's_outermost_heavy_atom_ang": 0.1, "binding_energy_eV": {"r²SCAN": 535.45, "HSE06": 535.48, "PBEsol": 535.54}, "shifts": [{"from": "the substrate's own line", "eV": {"r²SCAN": 0.25, "HSE06": 0.28, "PBEsol": 0.19}, "initial-state_part_in_r²SCAN_eV": 0.39, "final-state_part_in_r²SCAN_eV": -0.14}], "in_r²SCAN": {"bader_charge_without_and_with_the_hole_e": [-1.09, -0.7], "correction_for_the_hole's_images_already_included_eV": 2.58}}], "agreement_of_the_functionals": {"shifts_whose_sign_they_agree_on": 5, "shifts_whose_sign_they_disagree_on": 0, "other_shifts_within_0.1_eV_of_zero_in_one_or_more": 1, "their_mean_span": "0.07 eV, or 5% of the shifts' mean size"}, "clean_face's_top_atoms'_binding_energies_in_r²SCAN_eV": ["O bonded to H and Hf, 0.0 Å deep: 535.96", "Hf bonded to 7 O, 1.9 Å deep: 21.28", "Hf bonded to 7 O, 2.2 Å deep: 21.59", "O bonded to H and 2 Hf, 0.6 Å deep: 536.22", "O bonded to 3 Hf, 1.3 Å deep: 534.75", "O bonded to 3 Hf, 1.2 Å deep: 535.15", "Hf bonded to 6 O, 1.9 Å deep: 21.52", "O bonded to 4 Hf, 2.8 Å deep: 535.51", "O bonded to 3 Hf, 2.0 Å deep: 534.75", "O bonded to 3 Hf, 1.7 Å deep: 535.11", "O bonded to 3 Hf, 3.2 Å deep: 535.19"], "structure": {"about": "In Å, with z along the outward normal. The atoms with lines are numbered, and the rest of the species and the slab's nearest atoms follow.", "cell_ang": [[11.87, 0.0, 0.0], [-4.945, 11.033, 0.0], [0.0, 0.0, 24.0]], "atoms": ["Ti1 0.00 0.00 0.00", "Cl2 1.25 -1.97 0.06", "Cl3 -0.44 -0.12 2.19", "Hf4 1.59 2.11 -2.36", "O5 0.62 0.11 -1.93", "O6 -1.59 -0.04 -0.70", "Cl 0.85 2.16 0.19", "O 2.83 3.63 -2.76", "H -2.51 -1.80 -0.91", "O 2.51 1.05 -3.87", "Hf -1.47 0.49 -2.74", "O 3.33 1.25 -1.43", "O -0.20 2.04 -3.54", "O 0.49 3.98 -2.02", "Hf 1.09 -2.01 -2.61", "H 3.82 1.96 -0.95", "O -0.96 -1.47 -3.36", "O -3.42 -0.06 -2.71", "O -3.02 -2.46 -1.40", "O 3.08 -1.38 -2.54", "O -0.19 -3.58 -1.99", "O -2.53 2.31 -2.51", "Hf 4.28 0.22 -3.00", "O 3.90 -3.85 -0.80", "Hf 1.73 5.48 -2.73", "Hf -1.30 3.91 -3.01", "O 2.17 -3.77 -2.76", "O 1.45 2.63 -5.87", "O 1.12 -2.16 -4.64"]}, "run_times": ["the ground state of a slab in VASP, in PBEsol and then r²SCAN and then HSE06, with its answer to a field (129 atoms): 2,848 s on 16 vCPUs (Intel Xeon).", "a core hole of a slab in VASP, in PBEsol and then r²SCAN and then HSE06, 6 runs (129 atoms): 1,853 to 2,877 s each on 16 vCPUs (AMD EPYC, Intel Xeon)."]}